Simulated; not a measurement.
{"formula": "BaSr2S3", "space_group": "P-3m1", "property": "Seebeck coefficient against doping and temperature", "of": {"carriers": "electrons"}, "method": {"name": "Boltzmann equation at a constant relaxation time, on HSE06's bands with spin–orbit coupling, as our own script fitted them to its levels and r²SCAN's", "program": "The DFT code and BoltzTraP2 26.3.1", "known_error": "In our only tests with gaps over 1 eV in r²SCAN, on three oxides and TiCoSb, whose gaps reach 2.2 eV, it fell short of all 14 measured coefficients, typically by a third. Our checks add no k-points between the lines that a note describes, so a value can occasionally be off by several times what they show, above all where many bands cross near an edge, as in a supercell."}, "notes": ["Each mass is that of one parabolic band with as many electrons and the same conductivity or Seebeck coefficient.", "The values without an axis are for grains of all orientations side by side.", "While one sign of carrier conducts, the coefficient depends on how the relaxation time changes with energy, and not on its length. The second set of values has scattering in proportion to the density of states, which in doped crystals missed measurements by more, nearly always falling short, and sometimes had the wrong sign.", "The highest power factor is sought among the dopings of 10¹⁷ to 10²¹ per cm³ that give the coefficient the carriers' own sign, and leave the Fermi level within 0.5 eV of the gap.", "Doping only moves the Fermi level in the static crystal's bands, which is crude at 10²¹ per cm³. Phonon drag and polarons are left out, and whether the crystal can be so doped or so heated isn't calculated.", "The remaining notes are on the crystal's structure and ground state.", "The gap in r²SCAN+rVV10 is typically 20 to 30% too narrow, by our tests."], "structure": {"cell": {"a": 4.338, "c": 10.658}, "sites": [["Ba", "1a", 0, 0, 0], ["Sr", "2d", "1/3", "2/3", 0.3396], ["S", "1b", 0, 0, 0.5], ["S", "2d", "1/3", "2/3", 0.8206]], "relaxed_in": "r²SCAN+rVV10", "starting_structure": "a calculated one from the Open Quantum Materials Database"}, "values": {"net_doping_per_cm3": [1e+18, 1e+19, 1e+20, 1e+21], "seebeck_coefficient_microvolt_per_K": {"300 K": [-499, -303, -127, -31], "600 K": [-589, -391, -201, -60], "900 K": [-640, -442, -249, -86]}, "seebeck_coefficient_with_scattering_by_density_of_states_microvolt_per_K": {"300 K": [-455, -260, -94, -16], "600 K": [-543, -346, -160, -34], "900 K": [-593, -395, -204, -53]}, "seebeck_coefficient_by_axis_microvolt_per_K": {"a": {"300 K": [-499, -303, -128, -32], "600 K": [-590, -392, -202, -64], "900 K": [-643, -445, -252, -92]}, "c": {"300 K": [-498, -303, -126, -29], "600 K": [-586, -389, -199, -53], "900 K": [-635, -437, -243, -72]}}, "conductivity_over_relaxation_time_1e18_per_ohm_m_s": {"300 K": [0.065, 0.65, 6.4, 58], "600 K": [0.064, 0.63, 6.3, 57], "900 K": [0.062, 0.62, 6.1, 56]}, "conductivity_over_relaxation_time_by_axis_1e18_per_ohm_m_s": {"a": {"300 K": [0.066, 0.66, 6.5, 61], "600 K": [0.065, 0.65, 6.4, 60], "900 K": [0.064, 0.64, 6.3, 60]}, "c": {"300 K": [0.063, 0.63, 6.2, 53], "600 K": [0.061, 0.61, 6.0, 51], "900 K": [0.058, 0.58, 5.7, 48]}}, "fermi_level_above_the_conduction_band_bottom_eV": {"300 K": [-0.08, -0.02, 0.07, 0.33], "600 K": [-0.23, -0.1, 0.04, 0.32], "900 K": [-0.39, -0.21, -0.01, 0.31]}, "conductivity_mass_in_electron_masses": {"300 K": [0.43, 0.43, 0.44, 0.48], "600 K": [0.44, 0.44, 0.45, 0.49], "900 K": [0.46, 0.46, 0.46, 0.51]}, "seebeck_mass_in_electron_masses": {"300 K": [1.0, 1.0, 1.0, 1.0], "600 K": [1.0, 1.0, 1.0, 1.0], "900 K": [1.0, 1.0, 1.0, 1.0]}, "highest_power_factor_over_relaxation_time_1e10_W_per_m_K2_s": {"300 K": 10, "600 K": 28, "900 K": 49}, "doping_at_that_power_factor_per_cm3": {"300 K": 9e+19, "600 K": 2e+20, "900 K": 4e+20}, "seebeck_coefficient_at_that_power_factor_microvolt_per_K": {"300 K": -132, "600 K": -137, "900 K": -144}, "gap_of_these_bands_eV": 3.19}, "ground_state": {"method": "r²SCAN+rVV10", "program": "dft", "energy_above_hull_meV_per_atom": 12, "magnetic_order": "none"}, "notes_on_the_results": {"notes": ["The bands are r²SCAN's, corrected by a fit to HSE06's own levels at 55 k-points. Near the edges the fit misses a point that is left out of it by about 1 meV, on average.", "The bands have a gap of 3.19 eV, against a gap of 2.65 eV in r²SCAN with spin–orbit coupling.", "Within 0.3 eV of their bottom, the conduction bands have minima at M (3 valleys). Valleys with a barrier of under 15 meV between them count as one. Where two bands cross, the interpolation can make the crossing look like a valley.", "The sums count the calculated bands' states within 1.2 eV of the band edges, with BoltzTraP2's limit on the Fermi function's argument (fd._FD_XMAX) set to 60. For the second set, our script finds the mean squared velocity at each energy in bins of 0.005 meV, on up to eight randomly shifted k-meshes.", "BoltzTraP2 interpolated the bands from 567 k-points that symmetry leaves distinct, and misses further points near the edges by about 1 meV. The crystal's lattice planes lie up to 10.7 Å apart, so each k-point near a band edge was put on a line of 12 across the zone, at right angles to those planes. As a check, the sums were repeated with lines of half as many, and with a Fourier series that is smoother from one line to the next, each time with other random shifts. That changes the given tables of Seebeck coefficients and conductivities by 1% or less, with a coefficient's size taken as at least 86 μV/K and at most 500."]}, "run_times": {"this_property": ["r²SCAN single point, 2 runs (6 atoms): 5 s (81 k-points) and 8 s (243 k-points) on 4 vCPUs (AMD EPYC).", "r²SCAN single point with band energies, 2 runs (6 atoms, 81 k-points): 6 s (bands at 11 k-points) and 11 s (bands at 58 k-points) on 4 vCPUs (AMD EPYC).", "r²SCAN+SOC single point with band energies, 3 runs (6 atoms, 81 k-points): from 9 s (bands at 31 k-points) to 25 s (bands at 125 k-points) on 16 vCPUs, summing to 58 s.", "r²SCAN+SOC single point with band energies, 2 runs (6 atoms, 81 k-points): 12 s (bands at 4 k-points) and 15 s (bands at 7 k-points) on 4 vCPUs (Intel Xeon).", "Gaussian-process model of a hybrid's correction to the bands, 3 runs: 1 to 2 s each on 4 vCPUs (AMD EPYC), summing to 5 s.", "HSE06+SOC single point with band energies, 2 runs (6 atoms, 36 k-points, light settings): 1.9 min (bands at 20 k-points) and 1.9 min (bands at 28 k-points) on 16 vCPUs (Intel Xeon).", "r²SCAN+SOC single point with band energies, 2 runs (6 atoms, 81 k-points, bands at 175 k-points): 32 to 40 s each on 16 vCPUs (Intel Xeon).", "BoltzTraP2, band interpolation and Boltzmann transport, 3 runs (6 atoms, 10 bands): from 22 s (567 irreducible k-points) to 26 s (447 irreducible k-points) on 4 vCPUs (AMD EPYC), summing to 70 s.", "BoltzTraP2, band interpolation and search for valleys (6 atoms, 10 bands, 223 irreducible k-points): 5 s on 4 vCPUs (AMD EPYC).", "Together these used 1.7 vCPU-hours."]}}